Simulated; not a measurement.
{"formula": "Fe2GaO4", "space_group": "C2/c", "property": "relaxed structure and formation energy", "method": {"name": "r²SCAN+U (U = 2.5 eV on Fe)", "program": "dft", "known_error": "On oxides and halides with a U in our tests, it missed measured formation enthalpies by 0.03 eV per atom and volumes by 1% on average. Its competing phases and elements may have used any of our builds. Put on one zero, their energies agreed within 0.13 meV per atom in nine of ten, but about one magnetic run in fifty ended in another state."}, "notes": ["A learned potential took the relaxation's first steps, and DFT finished it. No distortion of lower symmetry was looked for, except any that an order of spins or orbitals brings, so the crystal may be unstable against one.", "The hull is built from a list of measured and predicted phases of these elements, in the same method. Most of those were relaxed by a learned potential and then loosely by DFT, which in a few left the potential's cell as it was.", "The energies of the metals with a U, and of O₂, F₂ and Cl₂, each have a shift that is fitted to measured formation enthalpies.", "A label such as Fe1 counts that element's sites, in the structure's order.", "The formation energy is relative to Fe's fitted energy, α-Ga and O₂'s fitted energy.", "Its gap is called direct or indirect in the zone of the magnetic cell, which is twice as large as the crystal's primitive cell and folds its bands.", "In our tests on oxides, the gap in r²SCAN with a U missed measured ones by 0.5 eV on average, and was about as often too wide as too narrow.", "r²SCAN+U can choose the wrong magnetic order, or give one to a crystal that really has none.", "With a U, an order of the d orbitals can distort a crystal far more than it really does."], "caution": "Some of these results are doubtful; see the notes after them.", "structure": {"cell": {"a": 8.363, "b": 8.454, "c": 5.87, "beta": 134.17}, "sites": [["Fe", "4a", 0, 0, 0], ["Fe", "4c", 0.25, 0.25, 0], ["Ga", "4e", 0, 0.3821, 0.25], ["O", "8f", 0.0007, 0.2532, 0.5115], ["O", "8f", 0.2478, 0.0099, 0.0019]], "relaxed_in": "r²SCAN+U (U = 2.5 eV on Fe)", "before_relaxation": {"source": "a calculated one from the Open Quantum Materials Database", "space_group": "Fd-3m", "origin_choice": 2, "cell": {"a": 8.39}, "sites": [["Fe", "16c", 0, 0, 0], ["Ga", "8b", 0.375, 0.375, 0.375], ["O", "32e", 0.2464, 0.2464, 0.2464]]}}, "values": {"formation_energy_eV_per_atom": -1.806, "energy_above_hull_meV_per_atom": 15, "band_gap_eV": 0.69, "gap_is_direct": false, "least_direct_gap_eV": 0.76, "density_g_per_cm3": 5.48, "volume_Å3_per_atom": 10.63, "magnetic_order": "antiferromagnetic", "kind_of_order_is_decided_in_this_method": true, "net_moment_μB_per_formula_unit": 0.0, "dimensions_of_bonding": 3, "is_polar": false, "nearest_neighbours_Å": {"Ga–O": 1.86, "Fe–O": 2.03}, "neighbours": {"Fe1": "6 O (2 at 2.07, 2 at 2.11 and 2 at 2.14 Å) [FeO₆ octahedron, angles 86 to 94°]", "Fe2": "6 O (2 at 2.03, 2 at 2.05 and 2 at 2.06 Å) [FeO₆ octahedron, angles 86 to 94°]", "Ga": "4 O (2 at 1.86 and 2 at 1.88 Å) [GaO₄ tetrahedron]", "O1": "1 Ga at 1.88 Å and 3 Fe (1 at 2.05, 1 at 2.06 and 1 at 2.14 Å)", "O2": "1 Ga at 1.86 Å and 3 Fe (1 at 2.03, 1 at 2.07 and 1 at 2.11 Å)"}, "shortest_distances_of_other_pairs_Å": {"Fe–Fe": 2.93, "Fe–Ga": 3.45, "Ga–Ga": 3.55}, "lowest_mixture_of_other_formulas": [{"formula": "Fe3O4", "space_group": "Imma", "share_of_atoms": 0.5, "formation_energy_eV_per_atom": -1.65, "structure_is_from": "the Materials Project"}, {"formula": "FeGa2O4", "space_group": "I4_1/amd", "share_of_atoms": 0.5, "formation_energy_eV_per_atom": -1.991, "structure_is_by_analogy": true}], "energy_above_that_mixture_meV_per_atom": 15}, "measured": ["Measured on Fe2GaO4 (spinel, Fd-3m): saturation moment per atom 0.667 μB (slowly cooled).", "Measured on Fe2GaO4 (spinel, Fd-3m): saturation moment per atom 0.679 μB (quenched)."], "notes_on_the_results": {"notes": ["The crystal's structure is within 0.1 Å of space group Imma.", "The crystal's relaxation began in space group Fd-3m with 14 atoms in the primitive cell, and didn't keep that symmetry.", "Through its 6 O, each Fe shares edges with 6 Fe, and corners with 6 Ga. Through its 4 O, Ga shares corners with 12 Fe.", "Another structure of this formula, one built by analogy with a form of CdFe₂O₄, in space group C2/m, lies 5 meV per atom above the crystal, which counts as a tie, and has nearly the same volume.", "Occupations of the d shells' natural orbitals, out of 1 for each spin, with U = 2.5 eV on Fe: Fe1, majority 1.00 × 3, 0.99 × 2 and minority 0.91, 0.14, 0.11, 0.04 × 2; Fe2, majority 1.00 × 3, 0.99 × 2 and minority 0.26, 0.25, 0.14, 0.09, 0.07.", "The electrons with a U may settle in several states, and this is the lowest that a search found in this cell. The orbitals with a U have less symmetry than the starting structure, and the atoms were free to follow."]}, "run_times": {"relaxation_and_ground_state": ["The learned potential PET-OMat, first guess at the structure, which DFT may not use (14 atoms): 12 s on 4 vCPUs (AMD EPYC).", "r²SCAN+U single point, 3 runs (14 atoms): from 13 s (192 k-points, light settings) to 25 s (75 k-points, spin-polarised) on 4 vCPUs (AMD EPYC), summing to 52 s.", "r²SCAN+U single point (28 atoms, 96 k-points, spin-polarised, light settings): 34 s on 16 vCPUs (AMD EPYC).", "r²SCAN+U search for the lowest filling of the orbitals, 4 runs (spin-polarised, light settings): from 34 s (28 atoms, 8 k-points) to 5.8 min (14 atoms, 16 k-points) on 4 vCPUs (AMD EPYC), summing to 9.3 min.", "r²SCAN+U single point, 16 runs: from 10 s to 1.8 min (both of those: 14 atoms, 75 k-points, spin-polarised) on 4 vCPUs (AMD EPYC), summing to 7.7 min.", "r²SCAN+U single point, 19 runs (spin-polarised): from 10 s (28 atoms, 64 k-points, light settings) to 96 s (28 atoms, 108 k-points, light settings) on 16 vCPUs (AMD EPYC), summing to 8.6 min.", "r²SCAN+U relaxation, 20 runs (spin-polarised): from 15 s (14 atoms, 7×7×7 k-mesh, 2 steps) to 3.5 min (28 atoms, 147 k-points, 18 steps) on 16 vCPUs (AMD EPYC), summing to 23 min.", "r²SCAN+U single point with band energies, 2 runs (28 atoms, 192 k-points, spin-polarised): 53 s (bands at 38 k-points) and 1.9 min (bands at 149 k-points) on 16 vCPUs (AMD EPYC).", "Together these used 11 vCPU-hours."]}}